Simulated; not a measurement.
{"formula": "LiHo3Ge2O8F2", "space_group": "C2/c", "property": "point defect", "of": {"defect": "O on F's site"}, "method": {"name": "HSE06 supercell at one k-point, with the atoms held where r²SCAN left them after a search in PBEsol, and corrected for its size", "program": "VASP 6.6.1, with our DFT code for the band gap and the permittivities, and pydefect 0.10.1 for the correction"}, "notes": ["Charges from +1 to −1 were calculated, in a supercell of 96 atoms whose images lie 11.6 Å apart. There, at one mean-value k-point, away from Γ, VASP relaxed eight defect structures with PBEsol, and then, with r²SCAN, the best at each charge that the defect held. A relaxation stops, often at its first step in the second functional, once it is predicted to gain under 4 meV more in the first or 8 meV in the second, and that gain is counted. One that runs out of steps may have up to 50 meV left. The size correction (after Kumagai and Oba) uses a static permittivity of 11.4 to 16.5 by axis.", "The remaining notes are on the crystal's structure and ground state.", "Ho is calculated as trivalent, with its 4f electrons held in the core, so their moment and levels are left out. Its PAW file is pslibrary's, regenerated with an added f projector that was set by agreement with VASP.", "The gap in r²SCAN is usually too narrow, but the 4f levels that are left out, above all Pr's and Tb's, can really lie inside a wide gap, and make the real one narrower still."], "caution": "Some of these results are doubtful; see the notes after them.", "values": {"stable_charges": null, "transition_levels": null}, "structure": {"cell": {"a": 17.533, "b": 5.04, "c": 11.574, "beta": 130.71}, "sites": [["Li", "4c", 0.25, 0.25, 0], ["Ho", "4e", 0, 0.7104, 0.25], ["Ho", "8f", 0.1212, 0.2939, 0.1496], ["Ge", "8f", 0.1455, 0.2645, 0.4901], ["O", "8f", 0.0329, 0.4229, 0.4283], ["O", "8f", 0.1321, 0.0796, 0.9756], ["O", "8f", 0.1556, 0.4313, 0.3665], ["O", "8f", 0.2285, 0.4055, 0.6712], ["F", "8f", 0.0701, 0.0929, 0.6676]], "relaxed_in": "r²SCAN", "starting_structure": "a measured one from the Crystallography Open Database"}, "ground_state": {"method": "r²SCAN", "program": "our DFT code", "energy_above_hull_meV_per_atom": 7, "magnetic_order_without_4f_moments": "none"}, "notes_on_the_results": {"notes": ["VASP then ran HSE06 on three of the defect's structures and on the perfect cell, with the atoms held. Those are the states that were stable in r²SCAN or might become so, and the hybrid hasn't tested any other charge. The valence-band top is the perfect cell's highest level, moved by r²SCAN's step from its k-point to the true top, and the gap of 6.2 eV is HSE06's by our DFT code. The 4f electrons of Ho are held in the core, so any band edge, level or trapping that they would bring is left out.", "Its levels in HSE06 aren't settled, since not every run finished soundly.", "Counting from the valence-band top, the study from r²SCAN's energies, in the same gap, has (+1/0) at 0.07 eV; (0/−1) at 2.10 eV. Not all of that study's levels are settled.", "These further numbers aren't settled. By HSE06's own states, at 0 and −1, (0/−1) lies 2.14 eV above the valence-band top."], "on_the_method": {"known_error": "This sort of defect wasn't checked systematically, but donors' levels deeper than 0.1 eV were 0.3 eV from measured ones on average, and anion vacancies' 0.5 eV."}}, "run_times": {"this_property": ["Our DFT code, r²SCAN single point (32 atoms, 24 k-points): 35 s on 4 vCPUs (Intel Xeon).", "Our DFT code, HSE06 single point (32 atoms, 24 k-points): 2.0 min on 16 vCPUs (AMD EPYC).", "Our DFT code, r²SCAN single point with band energies (32 atoms, 72 k-points, bands at 4 k-points): 17 s on 16 vCPUs (Intel Xeon).", "Our DFT code, r²SCAN DFPT Γ-point phonons, permittivity and Born charges with their ground state (32 atoms, 24 k-points, 24-point k-mesh for the field's response in a reduced basis): 26 min on 16 vCPUs (Intel Xeon).", "pydefect, finite-size charge corrections, 9 runs: 2 to 3 s each on 4 vCPUs (AMD EPYC), summing to 21 s.", "Its runs, timed or not, include those on the perfect crystal, and the semilocal search for the defect's structures."]}}